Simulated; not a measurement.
{"formula": "CsSrUCl6", "space_group": "P-31c", "property": "Bader charges", "method": {"name": "r²SCAN+U (U = 1 eV on uranium), with Bader's analysis of the density", "program": "our DFT code", "known_error": "In our tests on over 100 crystals, our DFT code's and VASP's mean charges of an element differed by 0.01 e in the median, and by about 0.3 e at most, in perchlorates, where our DFT code's match a calculation with all the electrons."}, "notes": ["A Bader charge is not an oxidation state: in a salt it's usually smaller, and in an alloy it also counts how the atoms share the space.", "Our own script averages the atoms' charges, and gives any maximum of the density on a bond between two like atoms of a non-metal or metalloid to those atoms.", "The values leave out spin–orbit coupling.", "The remaining notes are on the crystal's structure and ground state.", "The ground state's moments on uranium are the spins alone, without the orbital moments that spin–orbit coupling brings. The real moments on uranium, and their order, may be quite different, or they may vanish.", "In our tests on UO₂, CeO₂ and CeF₃, the gap in r²SCAN+U was about 1 to 3 eV too narrow (against the measured gaps in Chen and Kaltsoyannis, J. Phys. Chem. C 126, 11426, 2022; Lukens et al., Chemical Science, 2023; and Itoh et al., Journal of Luminescence, 2009).", "With spin–orbit coupling a gap in r²SCAN+U is usually too narrow, so it needn't be nearer the real one than the gap without.", "r²SCAN+U can choose the wrong magnetic order, or give one to a crystal that really has none."], "caution": "The crystal's structure or ground state is in some doubt; see the notes after the results.", "structure": {"cell": {"a": 7.535, "c": 14.601}, "sites": [["Cs", "2b", 0, 0, 0], ["Sr", "2c", "1/3", "2/3", 0.25], ["U", "2d", "2/3", "1/3", 0.25], ["Cl", "12i", 0.0117, 0.3829, 0.6425]], "relaxed_in": "r²SCAN+U (U = 1 eV on uranium)", "starting_structure": "a calculated one from the Alexandria database"}, "values": {"mean_charges_e": {"Cs": 0.91, "Sr": 1.63, "U": 2.14, "Cl": -0.78}, "mean_basin_volumes_Å3": {"Cs": 40.6, "Sr": 19.2, "U": 22.0, "Cl": 37.7}}, "ground_state": {"method": "r²SCAN+U", "program": "our DFT code", "energy_above_hull_meV_per_atom": 40, "magnetic_order": "ferromagnetic", "kind_of_order_is_decided_in_this_method": false}, "notes_on_the_results": {"notes": ["The basins leave out 14% of the cell, where the density is under 0.001 electrons per bohr³.", "The remaining notes are on the crystal's structure and ground state.", "The magnetic order is undecided, since the lowest states are too close to rank with confidence. The spins lie 7.5 Å or more apart and hardly couple, so they would be paramagnetic at all but the lowest temperatures."]}, "run_times": {"this_property": ["Our DFT code, r²SCAN+U single point with Bader charges (18 atoms, 75 k-points, spin-polarised): 41 s on 16 vCPUs (Intel Xeon)."]}}